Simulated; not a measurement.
{"formula": "K2(N3)Br", "space_group": "P4/mbm", "property": "Bader charges", "method": {"name": "r²SCAN, with Bader's analysis of the density", "program": "our DFT code", "known_error": "In our tests on over 100 crystals, our DFT code's and VASP's mean charges of an element differed by 0.01 e in the median, and by about 0.3 e at most, in perchlorates, where our DFT code's match a calculation with all the electrons."}, "notes": ["Sites are numbered by element in the order of the structure's list, and are given only where an element's atoms differ by 0.05 e or more.", "A Bader charge is not an oxidation state: in a salt it's usually smaller, and in an alloy it also counts how the atoms share the space.", "Our own script averages the atoms' charges, and gives any maximum of the density on a bond between two like atoms of a non-metal or metalloid to those atoms.", "The remaining notes are on the crystal's structure and ground state.", "r²SCAN makes azides too stable beside N₂. So an azide can seem stable though the real one would release energy by giving off N₂.", "The gap in r²SCAN is typically 20 to 30% too narrow, by our tests."], "structure": {"cell": {"a": 5.887, "c": 7.416}, "sites": [["K", "4e", 0, 0, 0.2521], ["N", "2c", 0, 0.5, 0.5], ["N", "4h", 0.1411, 0.6411, 0.5], ["Br", "2d", 0, 0.5, 0]], "relaxed_in": "r²SCAN", "starting_structure": "a calculated one, made by putting other elements into a structure from the Materials Project or the Crystallography Open Database and relaxing it with the learned potential PET-OMat"}, "values": {"mean_charges_e": {"K": 0.85, "N": -0.29, "Br": -0.84}, "charges_of_unlike_sites_e": {"N1": -0.25, "N2": -0.31}, "mean_basin_volumes_Å3": {"K": 21.0, "N": 14.3, "Br": 43.5}}, "ground_state": {"method": "r²SCAN", "program": "our DFT code", "energy_above_hull_meV_per_atom": 13, "magnetic_order": "none"}, "run_times": {"this_property": ["Our DFT code, r²SCAN single point with Bader charges (12 atoms, 150 k-points): 10 s on 4 vCPUs (Intel Xeon)."]}}